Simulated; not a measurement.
{"formula": "ZnTiO3", "space_group": "R-3", "property": "effective masses", "method": {"name": "r²SCAN without spin–orbit coupling or phonons, as the bare bands' conductivity masses, averaged over each edge's carriers at 300 K", "program": "The DFT code and BoltzTraP2 26.3.1", "known_error": "We have no test on bands as narrow as its electrons', whose masses depend strongly on the functional, and whose real carriers often hop as small polarons, while in our tests the holes' masses of nine semiconductors were 13% off HSE06's."}, "notes": ["A carrier's mass is the harmonic mean over directions.", "The distance to the next band is the least at one k-point, among the states within 0.1 eV of the edge.", "Coordinates of k are in the reciprocal axes of the conventional cell.", "The remaining notes are on the crystal's structure and ground state.", "In a wide-gap oxide of Ti, V, Nb, Ta, Mo or W, the gap in r²SCAN is typically 0 to 15% below the measured edge of absorption, by our tests."], "caution": "The crystal's structure or ground state is in some doubt; see the notes after the results.", "structure": {"cell": {"a": 5.071, "c": 13.872}, "sites": [["Zn", "6c", 0, 0, 0.1393], ["Ti", "6c", 0, 0, 0.3541], ["O", "18f", 0.0164, 0.3702, 0.9209]], "relaxed_in": "r²SCAN", "starting_structure": "a calculated one from the Materials Project"}, "values": {"electron_mass_mₑ": 3.7, "electron_masses_by_direction_mₑ": {"in the ab plane": 3.0, "along c": 7.0}, "electron_density_of_states_mass_mₑ": 14, "effective_density_of_conduction_states_at_300_K_per_cm3": 1.4e+21, "conduction_bottom_at": "near k = (0.09, 0.39, 0.33)", "distance_to_the_next_conduction_band_eV": 0.06, "hole_mass_mₑ": 1.8, "hole_masses_by_direction_mₑ": {"in the ab plane": 1.8, "along c": 1.7}, "hole_density_of_states_mass_mₑ": 6.3, "effective_density_of_valence_states_at_300_K_per_cm3": 4e+20, "valence_top_at": "near k = (0.52, −0.42, 0.21)", "distance_to_the_next_valence_band_eV": 0.0}, "ground_state": {"method": "r²SCAN", "program": "dft", "energy_above_hull_meV_per_atom": 9, "magnetic_order": "none"}, "notes_on_the_results": {"notes": ["The remaining notes are on the crystal's structure and ground state.", "Only estimates put some other structures of this formula higher, so one may still be lower. They rest partly on a stored DFT result in the DFT code's r²SCAN, and partly on structures that a learned potential relaxed, and DFT didn't."]}, "run_times": {"this_property": ["r²SCAN single point with band energies, 2 runs (10 atoms, 98 k-points): 6 s (bands at 2 k-points) and 8 s (bands at 90 k-points) on 4 vCPUs (AMD EPYC).", "r²SCAN single point with band energies, 4 runs (10 atoms, 98 k-points): from 4 s (bands at 320 k-points) to 11 s (bands at 281 k-points) on 16 vCPUs (AMD EPYC), summing to 25 s.", "BoltzTraP2, band interpolation and Boltzmann transport (10 atoms, 6 bands, 588 irreducible k-points): 12 s on 4 vCPUs (AMD EPYC).", "Together these used 8.4 vCPU-minutes."]}}